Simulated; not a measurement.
{"formula": "KAgZrS3", "space_group": "P2_1/m", "property": "band gap", "method": {"name": "HSE06, without phonons or spin–orbit coupling, but for the values that name the coupling", "program": "dft", "known_error": "In our tests on nine compounds of Cu with an early transition metal, HSE06 was usually too wide, by 0.3 eV on average, and in two such oxides of Ag it was within 0.25."}, "notes": ["Coordinates of k are in the reciprocal axes of the conventional cell."], "structure": {"cell": {"a": 8.339, "b": 3.86, "c": 9.355, "beta": 108.72}, "sites": [["K", "2e", 0.2322, 0.25, 0.2644], ["Ag", "2e", 0.0746, 0.25, 0.6065], ["Zr", "2e", 0.6834, 0.25, 0.1568], ["S", "2e", 0.1237, 0.25, 0.8817], ["S", "2e", 0.5361, 0.25, 0.8603], ["S", "2e", 0.7423, 0.25, 0.439]], "relaxed_in": "r²SCAN", "starting_structure": "a calculated one from the Alexandria database"}, "values": {"band_gap_eV": 1.65, "gap_type": "indirect", "valence_top_at": "Γ", "conduction_bottom_at": "zone-boundary point k = (0, 0, 0.5)", "least_direct_gap_eV": 1.74, "least_direct_gap_at": "Γ", "band_gap_with_spin_orbit_eV": 1.65}, "ground_state": {"method": "r²SCAN", "program": "dft", "energy_above_hull_meV_per_atom": 0, "band_gap_eV": 1.09, "magnetic_order": "none"}, "notes_on_the_results": {"notes": ["Spin–orbit coupling doesn't change the gap in r²SCAN on this structure, and so is taken not to change HSE06's."]}, "run_times": {"this_property": ["HSE06 single point with band energies (12 atoms, 70 k-points, bands at 2 k-points): 60 s on 16 vCPUs (Intel Xeon).", "r²SCAN+SOC single point with band energies (12 atoms, 36 k-points, with a search for the band edges over many further k-points): 11 s on 16 vCPUs (Intel Xeon).", "Together these used 19 vCPU-minutes.", "Of these, the runs added for a study of the band edges with spin–orbit coupling (methods run: r²SCAN+SOC) used 2.9 vCPU-minutes.", "A calculation may also rest on runs that weren't added for it."]}}